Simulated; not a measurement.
{"formula": "Rb2NaNpSe4", "space_group": "P2/m", "property": "effective masses", "method": {"name": "r²SCAN+rVV10 without spin–orbit coupling or phonons, as the bare bands' conductivity masses, averaged over each edge's carriers at 300 K", "program": "The DFT code and BoltzTraP2 26.3.1"}, "notes": ["A carrier's mass is the harmonic mean over directions.", "The distance to the next band is the least at one k-point, among the states within 0.1 eV of the edge.", "The moments are held in their order, which a real crystal may have lost at 300 K. Another order, even of nearly the same energy, can halve or double a heavy mass.", "Values are capped at 50 mₑ. A heavier mass is only rough, and the interpolation's noise can make it far too light.", "In reality an actinide's 5f bands are much changed by spin–orbit coupling and by correlation, which are left out, so the figures for any edge that is made of them are only a rough guide.", "The remaining notes are on the crystal's structure and ground state.", "A partly filled 5f shell has several states in r²SCAN, and a calculation can end in one that is up to 0.1 eV per atom above the lowest, with another gap and another ranking of the magnetic orders.", "The ground state's moments on neptunium are the spins alone, without the orbital moments that spin–orbit coupling brings. The real moments on neptunium, and their order, may be quite different, or they may vanish.", "r²SCAN puts the filled 5f levels of neptunium too high and the empty ones too low, so the real gap may be much wider than r²SCAN's.", "With spin–orbit coupling a gap in r²SCAN+rVV10 is usually too narrow, so it needn't be nearer the real one than the gap without.", "r²SCAN+rVV10 can choose the wrong magnetic order, or give one to a crystal that really has none."], "caution": "Some of these results are doubtful; see the notes after them.", "structure": {"cell": {"a": 7.315, "b": 4.293, "c": 8.172, "beta": 107.29}, "sites": [["Rb", "1a", 0, 0, 0], ["Rb", "1e", 0.5, 0.5, 0], ["Na", "1f", 0, 0.5, 0.5], ["Np", "1g", 0.5, 0, 0.5], ["Se", "2m", 0.2649, 0, 0.694], ["Se", "2n", 0.2852, 0.5, 0.3045]], "relaxed_in": "r²SCAN+rVV10", "starting_structure": "a calculated one from the Alexandria database"}, "values": {"electron_mass_mₑ": 5.1, "electron_masses_by_direction_mₑ": {"along b": 1.8, "at 8° from c": 37, "at 8° from the normal to the bc plane": "over 50"}, "electron_density_of_states_mass_mₑ": 5.7, "effective_density_of_conduction_states_at_300_K_per_cm3": 3.4e+20, "distance_to_the_next_conduction_band_of_its_spin_eV": 0.04, "hole_mass_mₑ": 4.0, "hole_masses_by_direction_mₑ": {"along b": 1.4, "at 2° from c": 20, "at 2° from the normal to the bc plane": "over 50"}, "hole_density_of_states_mass_mₑ": 6.9, "effective_density_of_valence_states_at_300_K_per_cm3": 4.6e+20, "distance_to_the_next_valence_band_of_its_spin_eV": 0.04}, "ground_state": {"method": "r²SCAN+rVV10", "program": "dft", "energy_above_hull_meV_per_atom": 77, "magnetic_order": "antiferromagnetic"}, "notes_on_the_results": {"notes": ["Electrons: 1.80 mₑ along b, 36.9 at 8° from c and 130 at 8° from the normal to the bc plane, with a harmonic mean of 5.08. Their density-of-states mass, with all bands and valleys, is 5.66 mₑ. At the edge's own wavevector, the next band of its spin lies 0.15 eV higher. Among the states within 0.1 eV of the edge, that vertical distance falls to about 0.04 eV.", "Holes: 1.45 mₑ along b, 20.5 at 2° from c and 240 at 2° from the normal to the bc plane, with a harmonic mean of 4.05. Their density-of-states mass, with all bands and valleys, is 6.91 mₑ. At the edge's own wavevector, the next band of its spin lies 0.30 eV lower. Among the states within 0.1 eV of the edge, that vertical distance falls to about 0.04 eV.", "The magnetic cell is twice as large as the crystal's primitive cell. That folds the bands, so the next band can be the same one, brought from another wavevector."], "on_the_method": {"known_error": "We have no test on magnets or on bands as narrow as its electrons' and holes', whose masses depend strongly on the functional, and whose real carriers often hop as small polarons."}}, "run_times": {"this_property": ["r²SCAN+rVV10 single point with band energies, 6 runs (16 atoms, 80 k-points, spin-polarised): from 46 s (bands at 1 k-point) to 3.1 min (bands at 320 k-points) on 16 vCPUs, summing to 12 min.", "BoltzTraP2, band interpolation and Boltzmann transport (16 atoms, 16 bands, 347 irreducible k-points): 4 s on 4 vCPUs (AMD EPYC).", "Together these used 3.2 vCPU-hours."]}}